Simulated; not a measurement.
{"subject": "Diffusion of Te along the Σ3 (111)[1-10] symmetric tilt boundary of Cu (fcc)", "series": ["Solutes and the host's own atoms diffusing along the Σ3 (111)[1-10] symmetric tilt boundary of Cu (fcc), in which the moving element changes", "Diffusion of Te along grain boundaries of Cu (fcc), in which the boundary changes", "Diffusion of Te along the Σ3 (111)[1-10] symmetric tilt boundary of metals, in which the host changes"], "method": "Plane-wave PAW r²SCAN, at a cutoff of 450 eV, with no spin–orbit coupling, zero-point energy, tunnelling or entropy. The periodic cell has 144 sites and one defect, 8.8 Å from its images. Its size is fixed, as are the atoms at its second boundary, 12.4 Å away. The perfect crystal's cell has 108 sites, and meshes that are about as dense. A learned potential proposed the defect's forms and the hops between them, some of several atoms at once, within about 4.5 Å of the boundary. An optimiser of ours then relaxed on r²SCAN's forces the forms that might be lowest, and the forms and saddles of the lowest routes, aiming at 0.03 eV/Å, on 6 k-points and with a Gaussian smearing of 0.25 eV. Those runs had no spin. Hops in which atoms pass from site to site in a ring round the cell were left out. Each relaxed hop was traced from end to end, in steps that move no atom by more than about 1 Å, so a short one may have no points but its ends and its top. No frequencies were calculated. Each energy is a single point on 35 k-points, with a search for lower electronic states, extrapolated from a smearing of 0.15 eV. There the program solves a few k-points and interpolates to the rest, and the search's trials take a coarser mesh. The other methods are such single points on r²SCAN's deciding structures, on 35 k-points, scaled to their own volume of Cu: PBEsol (360 eV, lengths × 0.9964) and RPBE (360 eV, lengths × 1.0269). Lengths, charges and moments are r²SCAN's. A route is a chain of hops that carries Te on without end, at least partly along the named direction, and its migration barrier is its highest point over that defect's lowest form. A guest and its vacancy or extra atom travel together, within about half the cell's width, so routes on which they part are left out. Each activation energy counts from the lowest state in its own cell, so where the boundary binds the mover it can have a higher one than the crystal and still carry more. An activation energy adds the cost of forming that defect from the lowest state of Te in the same cell, with the host's atoms taken from or given to the perfect crystal.", "known_errors": "In random cases without a gap, a second search, twice as hard and on another potential, changed the easiest direction's value by 0.03 eV on average (2% of the mean value), and by over 0.1 eV in 4 of 32, and the other direction's by 0.02 eV on average (1% of the mean value), and by over 0.1 eV in 3 of 32. In tests, mostly of metals' grain boundaries, a new search in a cell of about twice the area changed the easiest direction's value by 0.15 eV on average (8% of the mean value), and by over 0.1 eV in 7 of 12, and the other direction's by 0.13 eV on average (6% of the mean value), and by over 0.1 eV in 3 of 11. One ordered boundary or interface at 0 K isn't a real one, which is more disordered and has many routes.", "lab_check": "This sort missed its lab check, of activation energies in metals. Differences between guests in one metal were off by 0.41 eV, or 148% of their measured size. Differences between metals' self-diffusion were off by 0.50 eV, or 54% of their measured size. Most guests' measurements are of the triple product, which includes segregation, and were compared with the route's top over the guest in the perfect crystal. The median of three of our higher-energy boundaries stood for a polycrystal. Each was taken in its easiest direction, though a real polycrystal needs the harder ones too.", "clean_boundary": {"method": "r²SCAN", "crystal": "fcc", "sigma": 3, "disorientation_deg": 60.0, "energy_J_m2": 0.024, "excess_volume_A": -0.0, "work_of_separation_J_m2": 3.15, "roomiest_hole_radius_A": 1.79, "roomiest_hole_radius_in_the_bulk_A": 1.79, "repeat_in_coincidence_cells": 1, "found_by": "A search of 3,379 trials on interatomic potentials, ranked by the learned PET-MAD, varied the grains' slide, the boundary's number of atoms and its repeat, at the crystal's composition. r²SCAN relaxed the lowest candidates, and this is the lowest of those that ended soundly, or the simplest that ties with it."}, "in_the_perfect_crystal": [{"defect": "Te on a site", "searched": {"PET-MAD": {"starts": 5, "forms": 1}, "r²SCAN": {"forms": 1}}, "forms": [{"form": "A", "Te": {"neighbours_A": {"Cu": [2.63, 2.63, 2.63, 2.63, 2.64, 2.64, 2.64, 2.64, 2.64, 2.64, 2.64, 2.64]}, "next_atom_beyond_those_A": 3.61, "Voronoi_volume_A3": 12.9, "from_the_nearest_Cu_site_A": 0.0, "Bader_charge_e": -0.15}, "over_the_lowest_form_eV": {"r²SCAN": 0.0}}], "lowest_form_over_the_lowest_state_of_Te_here_eV": {"r²SCAN": 0.0, "PBEsol": 0.0, "RPBE": 0.0}}, {"defect": "Te in place of Cu, with one Cu vacancy", "searched": {"PET-MAD": {"starts": 20, "forms": 5, "paths": 9}, "r²SCAN": {"forms": 2, "paths": 2, "further_tops_looked_at": 2}}, "forms": [{"form": "A", "Te": {"neighbours_A": {"Cu": [2.57, 2.57, 2.57, 2.57, 2.63, 2.63, 2.71, 2.72, 2.72, 2.72, 2.76]}, "next_atom_beyond_those_A": 3.43, "Voronoi_volume_A3": 14.4, "from_the_nearest_Cu_site_A": 0.22, "Bader_charge_e": -0.14}, "emptiest_Cu_site_before_it_was_emptied": {"neighbours_A": {"Cu": [2.53, 2.53, 2.53, 2.53, 2.53, 2.53, 2.53, 2.53, 2.53, 2.53, 2.53, 2.53]}, "next_atom_beyond_those_A": 3.58, "Voronoi_volume_A3": 11.4}, "nearest_atom_to_that_site_now_A": 2.31, "Te_to_that_A": 2.31, "over_the_lowest_form_eV": {"r²SCAN": 0.0}}, {"form": "B", "Te": {"neighbours_A": {"Cu": [2.62, 2.63, 2.63, 2.63, 2.63, 2.64, 2.64, 2.65, 2.65, 2.65, 2.65, 2.65]}, "next_atom_beyond_those_A": 3.59, "Voronoi_volume_A3": 13.0, "from_the_nearest_Cu_site_A": 0.02, "Bader_charge_e": -0.15}, "emptiest_Cu_site_before_it_was_emptied": {"neighbours_A": {"Cu": [2.53, 2.53, 2.53, 2.53, 2.53, 2.53, 2.53, 2.53, 2.53, 2.53, 2.53, 2.53]}, "next_atom_beyond_those_A": 3.58, "Voronoi_volume_A3": 11.4}, "nearest_atom_to_that_site_now_A": 2.42, "Te_to_that_A": 4.36, "over_the_lowest_form_eV": {"r²SCAN": 0.55}}], "lowest_form_over_the_lowest_state_of_Te_here_eV": {"r²SCAN": 0.6, "PBEsol": 0.73, "RPBE": 0.54}, "main_hops": [{"hop": 1, "between_forms": ["A", "A"], "atoms_that_move_A": [["Te", 2.1]], "Te_at_the_top": {"neighbours_A": {"Cu": [2.46, 2.46, 2.46, 2.47, 2.82, 2.82, 2.82, 2.82]}, "next_atom_beyond_those_A": 3.35, "Voronoi_volume_A3": 15.9, "Bader_charge_e": -0.1}, "top_over_its_two_ends_eV": {"r²SCAN": [0.47, 0.47]}, "top_over_the_lowest_form_eV": {"r²SCAN": 0.47}}, {"hop": 2, "between_forms": ["A", "B"], "atoms_that_move_A": [["Cu", 2.41]], "Cu_at_the_top": {"neighbours_A": {"Cu": [2.33, 2.34, 2.35, 2.37]}, "next_atom_beyond_those_A": 2.67, "Voronoi_volume_A3": 14.6, "Bader_charge_e": 0.08}, "top_over_its_two_ends_eV": {"r²SCAN": [0.93, 0.39]}, "top_over_the_lowest_form_eV": {"r²SCAN": 0.93}}], "lowest_route_in_any_direction": {"hops_in_a_repeat": 7, "repeat_A": 2.53, "highest_hop": 2, "migration_barrier_eV": {"r²SCAN": 0.93, "PBEsol": 0.93, "RPBE": 0.79}}}, {"defect": "Te as an interstitial, or on a site beside an interstitial Cu atom", "not_calculated": "The learned potential put this defect's forms, and any routes that it found, over 1 eV above another's."}], "at_the_boundary": [{"defect": "Te on a site", "searched": {"PET-MAD": {"starts": 15, "forms": 3}, "r²SCAN": {"forms": 3}}, "forms": [{"form": "A", "Te": {"height_A": 2.05, "neighbours_A": {"Cu": [2.62, 2.62, 2.62, 2.62, 2.62, 2.62, 2.64, 2.64, 2.64, 2.65, 2.65, 2.65]}, "next_atom_beyond_those_A": 3.6, "Voronoi_volume_A3": 12.9, "from_the_nearest_Cu_site_A": 0.02, "Bader_charge_e": -0.14}, "over_the_lowest_form_eV": {"r²SCAN": 0.0}}, {"form": "B", "Te": {"height_A": 4.11, "neighbours_A": {"Cu": [2.62, 2.62, 2.62, 2.62, 2.62, 2.62, 2.64, 2.64, 2.64, 2.65, 2.65, 2.65]}, "next_atom_beyond_those_A": 3.6, "Voronoi_volume_A3": 12.9, "from_the_nearest_Cu_site_A": 0.02, "Bader_charge_e": -0.14}, "over_the_lowest_form_eV": {"r²SCAN": 0.08}}], "lowest_form_over_the_lowest_state_of_Te_here_eV": {"r²SCAN": 0.0, "PBEsol": 0.0, "RPBE": 0.0}}, {"defect": "Te in place of Cu, with one Cu vacancy", "searched": {"PET-MAD": {"starts": 59, "forms": 27, "paths": 91}, "r²SCAN": {"forms": 8, "paths": 3, "further_tops_looked_at": 12}}, "forms": [{"form": "A", "Te": {"height_A": 0.19, "neighbours_A": {"Cu": [2.56, 2.56, 2.57, 2.57, 2.62, 2.63, 2.69, 2.69, 2.73, 2.76, 2.76]}, "next_atom_beyond_those_A": 3.41, "Voronoi_volume_A3": 14.3, "from_the_nearest_Cu_site_A": 0.23, "Bader_charge_e": -0.14}, "emptiest_Cu_site_before_it_was_emptied": {"height_A": 2.07, "neighbours_A": {"Cu": [2.53, 2.53, 2.53, 2.53, 2.53, 2.53, 2.53, 2.53, 2.53, 2.53, 2.53, 2.53]}, "next_atom_beyond_those_A": 3.57, "Voronoi_volume_A3": 11.4}, "nearest_atom_to_that_site_now_A": 2.3, "Te_to_that_A": 2.3, "over_the_lowest_form_eV": {"r²SCAN": 0.0}}, {"form": "B", "Te": {"height_A": 0.0, "neighbours_A": {"Cu": [2.55, 2.56, 2.58, 2.58, 2.64, 2.64, 2.71, 2.71, 2.71, 2.71, 2.72]}, "next_atom_beyond_those_A": 3.45, "Voronoi_volume_A3": 14.3, "from_the_nearest_Cu_site_A": 0.18, "Bader_charge_e": -0.14}, "emptiest_Cu_site_before_it_was_emptied": {"height_A": 0.0, "neighbours_A": {"Cu": [2.53, 2.53, 2.53, 2.53, 2.53, 2.53, 2.53, 2.53, 2.53, 2.53, 2.53, 2.53]}, "next_atom_beyond_those_A": 3.58, "Voronoi_volume_A3": 11.4}, "nearest_atom_to_that_site_now_A": 2.35, "Te_to_that_A": 2.35, "over_the_lowest_form_eV": {"r²SCAN": 0.01}}, {"form": "C", "Te": {"height_A": 1.86, "neighbours_A": {"Cu": [2.56, 2.56, 2.57, 2.57, 2.62, 2.63, 2.69, 2.69, 2.74, 2.74, 2.77]}, "next_atom_beyond_those_A": 3.42, "Voronoi_volume_A3": 14.3, "from_the_nearest_Cu_site_A": 0.24, "Bader_charge_e": -0.14}, "emptiest_Cu_site_before_it_was_emptied": {"height_A": 0.0, "neighbours_A": {"Cu": [2.53, 2.53, 2.53, 2.53, 2.53, 2.53, 2.53, 2.53, 2.53, 2.53, 2.53, 2.53]}, "next_atom_beyond_those_A": 3.58, "Voronoi_volume_A3": 11.4}, "nearest_atom_to_that_site_now_A": 2.29, "Te_to_that_A": 2.29, "over_the_lowest_form_eV": {"r²SCAN": 0.03}}, {"form": "D", "Te": {"height_A": 3.92, "neighbours_A": {"Cu": [2.55, 2.55, 2.57, 2.57, 2.62, 2.62, 2.7, 2.7, 2.74, 2.74, 2.77]}, "next_atom_beyond_those_A": 3.4, "Voronoi_volume_A3": 14.3, "from_the_nearest_Cu_site_A": 0.24, "Bader_charge_e": -0.14}, "emptiest_Cu_site_before_it_was_emptied": {"height_A": 2.07, "neighbours_A": {"Cu": [2.53, 2.53, 2.53, 2.53, 2.53, 2.53, 2.53, 2.53, 2.53, 2.53, 2.53, 2.53]}, "next_atom_beyond_those_A": 3.57, "Voronoi_volume_A3": 11.4}, "nearest_atom_to_that_site_now_A": 2.29, "Te_to_that_A": 2.29, "over_the_lowest_form_eV": {"r²SCAN": 0.07}}, {"form": "E", "Te": {"height_A": 0.0, "neighbours_A": {"Cu": [2.61, 2.62, 2.64, 2.64, 2.64, 2.64, 2.64, 2.64, 2.64, 2.64, 2.65, 2.65]}, "next_atom_beyond_those_A": 3.59, "Voronoi_volume_A3": 13.0, "from_the_nearest_Cu_site_A": 0.02, "Bader_charge_e": -0.14}, "emptiest_Cu_site_before_it_was_emptied": {"height_A": 0.0, "neighbours_A": {"Cu": [2.53, 2.53, 2.53, 2.53, 2.53, 2.53, 2.53, 2.53, 2.53, 2.53, 2.53, 2.53]}, "next_atom_beyond_those_A": 3.58, "Voronoi_volume_A3": 11.4}, "nearest_atom_to_that_site_now_A": 2.41, "Te_to_that_A": 4.37, "over_the_lowest_form_eV": {"r²SCAN": 0.58}}], "lowest_form_over_the_lowest_state_of_Te_here_eV": {"r²SCAN": 0.57, "PBEsol": 0.7, "RPBE": 0.51}, "main_hops": [{"hop": 1, "between_forms": ["B", "B"], "atoms_that_move_A": [["Te", 2.17]], "Te_at_the_top": {"height_A": 0.0, "neighbours_A": {"Cu": [2.39, 2.48, 2.48, 2.49, 2.78, 2.78, 2.78, 2.79]}, "next_atom_beyond_those_A": 3.27, "Voronoi_volume_A3": 15.8, "Bader_charge_e": -0.11}, "top_over_its_two_ends_eV": {"r²SCAN": [0.54, 0.54]}, "top_over_the_lowest_form_eV": {"r²SCAN": 0.55}}, {"hop": 2, "between_forms": ["B", "E"], "atoms_that_move_A": [["Cu", 2.39]], "Cu_at_the_top": {"height_A": 0.0, "neighbours_A": {"Cu": [2.26, 2.38, 2.38, 2.39, 2.63, 2.63, 2.75, 2.75]}, "next_atom_beyond_those_A": 3.09, "Voronoi_volume_A3": 14.4, "Bader_charge_e": 0.06}, "top_over_its_two_ends_eV": {"r²SCAN": [0.91, 0.34]}, "top_over_the_lowest_form_eV": {"r²SCAN": 0.92}}], "lowest_route_along_[1-10]": {"hops_in_a_repeat": 5, "repeat_A": {"[1-10]": 1.26, "[11-2]": 2.19}, "highest_hop": 2, "migration_barrier_eV": {"r²SCAN": 0.92, "PBEsol": 0.91, "RPBE": 0.78}}, "lowest_route_along_[11-2]": {"hops_in_a_repeat": 5, "repeat_A": {"[1-10]": 1.26, "[11-2]": 2.19}, "highest_hop": 2, "migration_barrier_eV": {"r²SCAN": 0.92, "PBEsol": 0.91, "RPBE": 0.78}}}, {"defect": "Te as an interstitial, or on a site beside an interstitial Cu atom", "not_calculated": "The learned potential put this defect's forms, and any routes that it found, over 1 eV above another's."}], "result": {"in the perfect crystal": {"carried_in_r²SCAN_by": "Te in place of Cu, with one Cu vacancy", "activation_energy_eV": {"r²SCAN": 1.54, "PBEsol": 1.66, "RPBE": 1.34}}, "along [1-10]": {"carried_in_r²SCAN_by": "Te in place of Cu, with one Cu vacancy", "activation_energy_eV": {"r²SCAN": 1.49, "PBEsol": 1.61, "RPBE": 1.29}}, "along [11-2]": {"carried_in_r²SCAN_by": "Te in place of Cu, with one Cu vacancy", "activation_energy_eV": {"r²SCAN": 1.49, "PBEsol": 1.61, "RPBE": 1.29}}, "segregation_energy_eV_negative_if_bound": {"r²SCAN": 0.02, "PBEsol": 0.01, "RPBE": 0.02}, "easiest_top_over_the_lowest_state_in_the_perfect_crystal_eV": {"r²SCAN": 1.51, "PBEsol": 1.62, "RPBE": 1.31}, "easiest_direction_less_the_perfect_crystal_eV": {"r²SCAN": -0.05, "PBEsol": -0.04, "RPBE": -0.05}, "with_the_segregation_energy_counted": {"about": "That difference plus the segregation energy is the change in the activation energy of the flux of Te, while it's dilute and in equilibrium with the perfect crystal. A strongly bound one soon fills its sites, and then gains less."}, "log10_rates": {"about": "The common logarithm of (kT/h) exp(−E/kT), per second, with that activation energy as E. The prefactor is assumed, and entropies and correlation are left out, so it may be off by a few powers of ten.", "at_100_C": {"easiest direction": {"r²SCAN": -7.2, "PBEsol": -8.9, "RPBE": -4.5, "spread": 4.4}, "perfect crystal": {"r²SCAN": -7.9, "PBEsol": -9.5, "RPBE": -5.2, "spread": 4.3}}, "at_400_C": {"easiest direction": {"r²SCAN": 2.0, "PBEsol": 1.1, "RPBE": 3.5, "spread": 2.4}, "perfect crystal": {"r²SCAN": 1.6, "PBEsol": 0.7, "RPBE": 3.1, "spread": 2.4}}}}, "structures": {"of": "Te in place of Cu, with one Cu vacancy, at the boundary, relaxed in r²SCAN", "cell_A": [[7.5851, -4.3793, 0.0], [7.5851, 4.3793, 0.0], [0.0, 0.0, 24.7719]], "boundary_at_z_A": 12.39, "symbols": "Cu Cu Cu Cu Cu Cu Cu Cu Cu Cu Cu Cu Cu Cu Cu Cu Cu Cu Cu Cu Cu Cu Cu Cu Cu Cu Cu Cu Cu Cu Cu Cu Cu Cu Cu Cu Cu Cu Cu Cu Cu Cu Cu Cu Cu Cu Cu Cu Cu Cu Cu Cu Cu Cu Cu Cu Cu Cu Cu Cu Cu Cu Cu Cu Cu Cu Cu Cu Cu Cu Cu Cu Cu Cu Cu Cu Cu Cu Cu Cu Cu Cu Cu Cu Cu Cu Cu Cu Cu Cu Cu Cu Cu Cu Cu Cu Cu Cu Cu Cu Cu Cu Cu Cu Cu Cu Cu Cu Cu Cu Cu Cu Cu Cu Cu Cu Cu Cu Cu Cu Cu Cu Cu Cu Cu Cu Cu Cu Cu Cu Cu Cu Cu Cu Cu Cu Cu Cu Cu Cu Cu Cu Te", "lowest_form_A": [[1.26, 0.0, 0.0], [3.79, -0.0, 0.0], [5.06, 2.19, 0.0], [5.06, -2.19, 0.0], [6.32, -0.0, 0.0], [7.58, 2.19, 0.0], [7.58, -2.19, 0.0], [8.85, 0.0, 0.0], [10.11, 2.19, 0.0], [10.11, -2.19, 0.0], [11.38, -0.0, 0.0], [13.91, -0.0, 0.0], [1.26, 1.46, 2.06], [2.52, 0.72, 4.12], [1.24, -0.01, 6.17], [1.25, 1.44, 8.24], [2.59, 0.77, 14.53], [1.28, 1.48, 16.54], [1.28, 0.01, 18.6], [2.54, 0.74, 20.66], [1.27, 1.46, 22.71], [3.79, 1.46, 2.07], [5.04, 0.72, 4.13], [3.77, -0.0, 6.19], [3.75, 1.44, 8.28], [5.02, 0.73, 10.31], [3.91, 0.02, 12.41], [5.09, 0.76, 14.48], [3.82, 1.48, 16.55], [3.8, 0.01, 18.6], [5.07, 0.74, 20.65], [3.8, 1.46, 22.71], [5.05, 3.65, 2.06], [6.3, 2.91, 4.12], [5.03, 2.18, 6.19], [5.02, 3.64, 8.24], [6.28, 2.9, 10.29], [5.07, 2.21, 12.39], [6.33, 2.94, 14.47], [5.08, 3.67, 16.54], [5.07, 2.2, 18.6], [6.33, 2.93, 20.65], [5.06, 3.65, 22.71], [5.05, -0.73, 2.06], [6.31, -1.46, 4.12], [5.03, -2.19, 6.17], [5.02, -0.72, 8.24], [6.28, -1.45, 10.29], [5.06, -2.17, 12.38], [6.33, -1.44, 14.47], [5.07, -0.71, 16.53], [5.07, -2.18, 18.59], [6.33, -1.45, 20.65], [5.06, -0.72, 22.71], [6.31, 1.46, 2.06], [7.57, 0.72, 4.12], [6.3, -0.01, 6.18], [6.29, 1.44, 8.24], [7.56, 0.7, 10.3], [6.33, 0.02, 12.38], [7.6, 0.75, 14.47], [6.34, 1.48, 16.54], [6.33, 0.01, 18.6], [7.59, 0.74, 20.65], [6.33, 1.46, 22.71], [7.58, 3.65, 2.06], [8.83, 2.91, 4.12], [7.56, 2.18, 6.17], [7.55, 3.64, 8.21], [8.81, 2.84, 10.19], [7.57, 2.15, 12.38], [8.87, 2.92, 14.49], [7.6, 3.67, 16.53], [7.6, 2.2, 18.59], [8.86, 2.93, 20.66], [7.59, 3.65, 22.71], [7.58, -0.73, 2.06], [8.84, -1.47, 4.12], [7.56, -2.2, 6.17], [7.56, -0.76, 8.24], [8.84, -1.48, 10.3], [7.54, -2.1, 12.38], [8.86, -1.43, 14.48], [7.6, -0.71, 16.53], [7.6, -2.18, 18.59], [8.86, -1.45, 20.65], [7.59, -0.72, 22.71], [8.84, 1.46, 2.06], [10.1, 0.72, 4.12], [8.83, -0.01, 6.17], [8.82, 1.43, 8.21], [10.09, 0.7, 10.29], [8.85, 0.02, 12.38], [10.13, 0.74, 14.47], [8.87, 1.47, 16.53], [8.86, 0.01, 18.59], [10.12, 0.74, 20.65], [8.85, 1.46, 22.71], [10.1, 3.65, 2.06], [11.36, 2.92, 4.12], [10.09, 2.18, 6.17], [10.08, 3.66, 8.24], [11.35, 2.94, 10.3], [10.16, 2.13, 12.38], [11.4, 2.93, 14.48], [10.13, 3.66, 16.54], [10.12, 2.2, 18.59], [11.38, 2.93, 20.65], [10.12, 3.65, 22.71], [10.11, -0.73, 2.06], [11.36, -1.46, 4.13], [10.1, -2.2, 6.19], [10.09, -0.76, 8.25], [11.35, -1.48, 10.3], [10.18, -2.08, 12.41], [11.41, -1.43, 14.48], [10.13, -0.72, 16.53], [10.13, -2.18, 18.6], [11.39, -1.45, 20.65], [10.12, -0.73, 22.71], [11.37, 1.46, 2.06], [12.62, 0.73, 4.11], [11.35, -0.0, 6.18], [11.34, 1.47, 8.24], [12.6, 0.74, 10.3], [11.4, 0.02, 12.38], [12.66, 0.75, 14.47], [11.39, 1.47, 16.53], [11.39, 0.01, 18.6], [12.65, 0.74, 20.65], [11.38, 1.46, 22.71], [13.9, 1.46, 2.06], [15.15, 0.72, 4.11], [13.88, -0.01, 6.16], [13.86, 1.46, 8.21], [15.07, 0.75, 10.2], [13.85, 0.03, 12.38], [15.17, 0.76, 14.49], [13.92, 1.48, 16.53], [13.92, 0.01, 18.6], [15.18, 0.74, 20.66], [13.91, 1.46, 22.71], [1.37, 0.07, 12.19]], "top_of_the_easiest_route_A": [[1.26, 0.0, 0.0], [3.79, 0.0, 0.0], [5.06, 2.19, 0.0], [5.06, -2.19, 0.0], [6.32, 0.0, 0.0], [7.58, 2.19, 0.0], [7.58, -2.19, 0.0], [8.85, 0.0, 0.0], [10.11, 2.19, 0.0], [10.11, -2.19, 0.0], [11.38, 0.0, 0.0], [13.91, 0.0, 0.0], [1.26, 1.46, 2.06], [2.53, 0.73, 4.11], [1.25, 0.01, 6.15], [1.25, 1.46, 8.21], [2.58, 0.77, 10.2], [2.58, 0.77, 14.57], [1.25, 1.46, 16.56], [1.26, 0.0, 18.62], [2.53, 0.73, 20.67], [1.26, 1.46, 22.71], [3.79, 1.46, 2.06], [5.06, 0.74, 4.12], [3.79, 0.01, 6.16], [3.82, 1.48, 8.22], [5.05, 0.71, 10.36], [5.05, 0.71, 14.42], [3.82, 1.48, 16.55], [3.79, 0.01, 18.61], [5.06, 0.74, 20.65], [3.79, 1.46, 22.71], [5.06, 3.65, 2.06], [6.32, 2.92, 4.12], [5.06, 2.2, 6.18], [5.06, 3.67, 8.24], [6.31, 2.93, 10.31], [5.09, 2.18, 12.39], [6.31, 2.93, 14.47], [5.06, 3.67, 16.53], [5.06, 2.2, 18.59], [6.32, 2.92, 20.66], [5.06, 3.65, 22.71], [5.06, -0.73, 2.06], [6.32, -1.45, 4.12], [5.05, -2.18, 6.18], [5.05, -0.71, 8.24], [6.26, -1.43, 10.36], [4.5, -0.86, 12.39], [6.26, -1.43, 14.42], [5.05, -0.71, 16.53], [5.05, -2.18, 18.59], [6.32, -1.45, 20.65], [5.05, -0.73, 22.71], [6.32, 1.46, 2.06], [7.58, 0.73, 4.12], [6.32, 0.01, 6.19], [6.32, 1.47, 8.25], [7.6, 0.74, 10.29], [6.53, 0.12, 12.39], [7.6, 0.74, 14.49], [6.32, 1.47, 16.52], [6.32, 0.01, 18.58], [7.58, 0.73, 20.65], [6.32, 1.46, 22.71], [7.58, 3.65, 2.06], [8.85, 2.92, 4.11], [7.58, 2.19, 6.17], [7.57, 3.66, 8.22], [8.85, 2.89, 10.21], [7.62, 2.21, 12.39], [8.85, 2.88, 14.56], [7.58, 3.66, 16.56], [7.58, 2.19, 18.6], [8.85, 2.92, 20.67], [7.58, 3.65, 22.71], [7.58, -0.73, 2.06], [8.85, -1.46, 4.12], [7.58, -2.18, 6.17], [7.57, -0.73, 8.25], [8.83, -1.45, 10.3], [7.49, -2.11, 12.39], [8.83, -1.45, 14.47], [7.57, -0.73, 16.52], [7.58, -2.19, 18.6], [8.85, -1.46, 20.66], [7.58, -0.73, 22.71], [8.85, 1.46, 2.06], [10.11, 0.73, 4.11], [8.84, -0.01, 6.18], [8.85, 1.45, 8.21], [10.12, 0.71, 10.29], [8.92, -0.01, 12.39], [10.12, 0.71, 14.48], [8.85, 1.45, 16.56], [8.84, -0.0, 18.6], [10.11, 0.73, 20.66], [8.85, 1.46, 22.71], [10.11, 3.65, 2.06], [11.38, 2.92, 4.11], [10.11, 2.19, 6.16], [10.1, 3.66, 8.18], [11.34, 2.89, 10.21], [10.17, 2.07, 12.39], [11.34, 2.89, 14.56], [10.1, 3.66, 16.59], [10.11, 2.19, 18.62], [11.37, 2.92, 20.66], [10.11, 3.65, 22.72], [10.11, -0.73, 2.06], [11.38, -1.46, 4.12], [10.11, -2.19, 6.17], [10.11, -0.74, 8.24], [11.4, -1.44, 10.3], [10.2, -2.09, 12.39], [11.4, -1.44, 14.47], [10.11, -0.74, 16.54], [10.11, -2.19, 18.61], [11.38, -1.46, 20.66], [10.11, -0.73, 22.71], [11.37, 1.46, 2.06], [12.64, 0.74, 4.12], [11.37, -0.0, 6.17], [11.37, 1.45, 8.21], [12.63, 0.76, 10.32], [11.45, 0.02, 12.39], [12.63, 0.77, 14.45], [11.36, 1.45, 16.56], [11.37, -0.0, 18.6], [12.64, 0.74, 20.65], [11.37, 1.46, 22.71], [13.9, 1.46, 2.06], [15.16, 0.74, 4.11], [13.9, 0.01, 6.18], [13.88, 1.48, 8.24], [15.12, 0.77, 10.25], [13.87, 0.06, 12.39], [15.12, 0.77, 14.52], [13.88, 1.48, 16.53], [13.9, 0.01, 18.6], [15.16, 0.74, 20.66], [13.9, 1.46, 22.71], [1.42, 0.04, 12.39]]}, "run_times": ["search for forms and paths on the learned potential PET-MAD, 14 runs (107 to 144 atoms): 3 to 4,133 s each on 8 vCPUs (AMD EPYC, Intel Xeon).", "search for forms and paths on the learned potential PET-MAD, 2 runs (143 to 145 atoms): 516 to 5,705 s each on 16 vCPUs (AMD EPYC).", "force constants on the learned potential PET-MAD, from which DFT's optimiser starts, 7 runs (143 to 144 atoms): 53 to 127 s each on 8 vCPUs (AMD EPYC, Intel Xeon).", "r²SCAN relaxations of forms, paths and saddles in the DFT code, 9 runs (143 to 144 atoms): 11 to 76 s each on one H100.", "r²SCAN single point, with a search for lower electronic states, in the DFT code, 14 runs (107 to 144 atoms): 34 to 89 s each on one H100.", "PBEsol stresses of the perfect crystal, for its lattice, in the DFT code (1 atoms): 4 s on 16 vCPUs (AMD EPYC).", "PBEsol single point, with a search for lower electronic states, in the DFT code, 4 runs (143 to 144 atoms): 24 to 30 s each on one H100.", "RPBE stresses of the perfect crystal, for its lattice, in the DFT code (1 atoms): 5 s on 16 vCPUs (AMD EPYC).", "RPBE single point, with a search for lower electronic states, in the DFT code, 4 runs (143 to 144 atoms): 25 to 39 s each on one H100.", "r²SCAN single point, with a search for lower electronic states, in the DFT code, 2 runs (108 to 144 atoms): 371 to 880 s each on 16 vCPUs (AMD EPYC).", "PBEsol single point, with a search for lower electronic states, in the DFT code (144 atoms): 567 s on 16 vCPUs (AMD EPYC).", "RPBE single point, with a search for lower electronic states, in the DFT code (144 atoms): 441 s on 16 vCPUs (AMD EPYC).", "r²SCAN relaxations of forms, paths and saddles in the DFT code, 5 runs (107 to 108 atoms): 232 to 726 s each on 8 vCPUs (AMD EPYC 9755).", "PBEsol single point, with a search for lower electronic states, in the DFT code, 4 runs (107 to 108 atoms): 311 to 730 s each on 8 vCPUs (AMD EPYC, AMD EPYC 9755).", "RPBE single point, with a search for lower electronic states, in the DFT code, 4 runs (107 to 108 atoms): 339 to 771 s each on 8 vCPUs (AMD EPYC, AMD EPYC 9755)."]}